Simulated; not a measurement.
{"formula": "Ti2Nb8Rh", "space_group": "C2/m", "property": "optical response and colour of a metal", "method": {"name": "r²SCAN", "program": "dft", "known_error": "In our tests on 21 metals, its reflectance near 633 nm missed the measured one by 4 percentage points in the median, but by 19 to 28 in copper, TiN and AuAl₂, and in an earlier test by 38 in VN."}, "notes": ["The spectrum is that of independent particles, without local fields or spin–orbit coupling. The free electrons' damping isn't calculated, but taken as 0.1 eV. The transitions between bands are smeared by 0.1 eV, and their lifetimes, which would smooth peaks and dips, are left out.", "A reflectance is a flat surface's at normal incidence, and the colour is that of its mirror reflection in daylight. They and ε are means over polarisations. The film is free-standing and has that mean ε, and the sunlight is AM1.5G. The sphere is far smaller than the wavelength, and a value for a range is a mean over photon energy.", "The lowest plasmon is taken as the first energy at which ε₁ rises through zero with an ε₂ under 2, or under 5 if that zero is sharp. The strongest peak of energy loss can lie far higher. Over 8 eV ε₁ often grazes zero, so the plasmon can be many eV wide, and another zero could have counted. Its energy hasn't been tested against measurement."], "values": {"unscreened_plasma_energy_of_free_electrons_eV": 4.07, "least_unscreened_plasma_energy_over_polarisations_eV": 3.86, "polarisation_of_plasmon_and_onset": "in the direction in which the crystal conducts best", "lowest_plasmon_eV": 10.61, "interband_onset_eV": null, "reflectance_percent": {"450 nm": 56, "550 nm": 59, "633 nm": 65, "650 nm": 66}, "permittivity_at_633_nm": {"ε1": -10, "ε2": 22}, "interband_ε2": {"0.5 eV": 173, "0.75 eV": 89, "1 eV": 54, "1.25 eV": 40, "1.5 eV": 32, "2 eV": 21, "3 eV": 18, "5 eV": 15}, "plasmonic_quality_−ε1/ε2_at_633_nm": 0.46, "colour_CIELAB": {"L*": 82, "a*": 2, "b*": 4, "C*": 4}, "sunlight_absorbed_by_an_opaque_piece_percent": 31, "daylight_through_a_10_nm_film_percent": 20, "width_of_hyperbolic_range_eV": 0.0, "absorption_of_a_small_sphere_in_water_um2_per_um3": {"400 to 700 nm": 13, "700 to 1350 nm": 3.2}, "mean_interband_ε2_from_800_to_2500_nm": 67}, "structure": {"cell": {"a": 15.348, "b": 4.635, "c": 5.359, "beta": 89.93}, "sites": [["Ti", "4i", 0.3638, 0, 0.1875], ["Nb", "4i", 0.0895, 0, 0.5492], ["Nb", "4i", 0.1795, 0, 0.0925], ["Nb", "4i", 0.2711, 0, 0.6446], ["Nb", "4i", 0.454, 0, 0.7226], ["Rh", "2a", 0, 0, 0]], "relaxed_in": "r²SCAN", "starting_structure": "a calculated one from the Alexandria database"}, "ground_state": {"method": "r²SCAN", "program": "dft", "energy_above_hull_meV_per_atom": 105, "magnetic_order": "none"}, "notes_on_the_results": {"notes": ["The free electrons' plasma energy is 4.07 eV (4.4 nearly perpendicular to the bc plane, 4.0 at 5° from c and 3.9 along b). The plasmon is given for light polarised in the direction in which the crystal conducts best. With the transitions between bands, the lowest plasmon lies at 10.61 eV, where that polarisation's ε₁ rises through zero and ε₂, with the free electrons' part, is 1.1.", "For light polarised in the direction in which the crystal conducts best, the ε₂ of the transitions between bands is already over 1 at 0.3 eV, the lowest energy that is looked at, so no onset is given. A clear window, in which it stays under 1 just above the plasmon, is looked for only where the plasmon lies under 5 eV.", "At 633 nm, depending on the polarisation, the reflectance runs from 63 to 67%, a contrast of 3 points by the unrounded values.", "The absorption of a small sphere of it in water has no strong, clear peak between 0.5 and 5 eV, but rises to 32 μm² per μm³ by 5 eV. The sphere's plasmon needs ε₁ near −3.5 and a small ε₂.", "From 3.58 eV to 3.88 eV, ε₁ is negative for one polarisation and positive for another. But to count as hyperbolic it has to be larger in size than ε₂ in both, and no such range is 0.05 eV wide. Within that stretch it comes nearest at 3.68 eV, where ε is −1.7 + 17i at 45° from a and 0.56 + 16i at 45° from c."]}, "run_times": {"this_property": ["r²SCAN single point with independent-particle optics (11 atoms, 320 k-points, 80-point k-mesh for the optics, 187 bands, k·p interpolation between the k-points): 49 s on 16 vCPUs (Intel Xeon)."]}}